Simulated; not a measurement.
{"formula": "Y3RhPt2GaSn2", "space_group": "Amm2", "property": "optical response and colour of a metal", "method": {"name": "r²SCAN", "program": "dft", "known_error": "In our tests on 21 metals, its reflectance near 633 nm missed the measured one by 4 percentage points in the median, but by 19 to 28 in copper, TiN and AuAl₂, and in an earlier test by 38 in VN."}, "notes": ["The spectrum is that of independent particles, without local fields or spin–orbit coupling. The free electrons' damping isn't calculated, but taken as 0.1 eV. The transitions between bands are smeared by 0.1 eV, and their lifetimes, which would smooth peaks and dips, are left out.", "A reflectance is a flat surface's at normal incidence, and the colour is that of its mirror reflection in daylight. They and ε are means over polarisations. The film is free-standing and has that mean ε, and the sunlight is AM1.5G. The sphere is far smaller than the wavelength, and a value for a range is a mean over photon energy.", "The lowest plasmon is taken as the first energy at which ε₁ rises through zero with an ε₂ under 2, or under 5 if that zero is sharp. The strongest peak of energy loss can lie far higher. Over 8 eV ε₁ often grazes zero, so the plasmon can be many eV wide, and another zero could have counted. Its energy hasn't been tested against measurement."], "values": {"unscreened_plasma_energy_of_free_electrons_eV": 3.8, "least_unscreened_plasma_energy_over_polarisations_eV": 2.91, "polarisation_of_plasmon_and_onset": "along a", "lowest_plasmon_eV": 15.04, "interband_onset_eV": null, "reflectance_percent": {"450 nm": 47, "550 nm": 50, "633 nm": 46, "650 nm": 46}, "permittivity_at_633_nm": {"ε1": 11, "ε2": 17}, "interband_ε2": {"0.5 eV": 21, "0.75 eV": 14, "1 eV": 14, "1.25 eV": 16, "1.5 eV": 17, "2 eV": 17, "3 eV": 17, "5 eV": 8.6}, "colour_CIELAB": {"L*": 75, "a*": -3, "b*": 1, "C*": 3}, "sunlight_absorbed_by_an_opaque_piece_percent": 51, "daylight_through_a_10_nm_film_percent": 23, "width_of_hyperbolic_range_eV": 0.0, "absorption_of_a_small_sphere_in_water_um2_per_um3": {"400 to 700 nm": 11, "700 to 1350 nm": 5.9}, "mean_interband_ε2_from_800_to_2500_nm": 16}, "structure": {"cell": {"a": 3.785, "b": 13.104, "c": 7.509}, "sites": [["Y", "2a", 0, 0, 0], ["Y", "4d", 0, 0.1981, 0.3738], ["Rh", "2a", 0, 0, 0.5691], ["Pt", "4e", 0.5, 0.1653, 0.0825], ["Ga", "2b", 0.5, 0, 0.3221], ["Sn", "4e", 0.5, 0.1273, 0.7078]], "relaxed_in": "r²SCAN", "starting_structure": "a calculated one from the Open Quantum Materials Database"}, "ground_state": {"method": "r²SCAN", "program": "dft", "energy_above_hull_meV_per_atom": 10, "magnetic_order": "none"}, "notes_on_the_results": {"notes": ["The free electrons' plasma energy is 3.80 eV (5.1 along a, 2.9 along b and 2.9 along c). The plasmon is given for light polarised along a, where the crystal conducts best. That polarisation's ε₁ first rises through zero at 1.12 eV, but with an ε₂ of 12 that is too damped to count as a plasmon. The lowest zero that is sharp, or has little loss, is the plasmon at 15.04 eV.", "Up to 8 eV, the mean ε₂ of the transitions between bands has a local peak of 21 at 2.2 eV. For light polarised along a, the ε₂ of the transitions between bands is already over 1 at 0.3 eV, the lowest energy that is looked at, so no onset is given. A clear window, in which it stays under 1 just above the plasmon, is looked for only where the plasmon lies under 5 eV.", "At 633 nm, depending on the polarisation, it reflects 43% along a, 48% along b and 46% along c, a contrast of 5 points.", "Between 0.5 and 5 eV, a small sphere of it in water absorbs with its most prominent peak at 1.05 eV, where its cross-section for each volume is 6.1 μm² per μm³ and ε is −3.5 + 11i for the polarisation that absorbs most. By 5 eV that cross-section has risen further, to 61. The sphere's plasmon needs ε₁ near −3.5 and a small ε₂.", "From 0.64 eV to 1.12 eV, ε₁ is negative for one polarisation and positive for another, and that is the widest of several such stretches. But to count as hyperbolic it has to be larger in size than ε₂ in both, and no such range is 0.05 eV wide. Within that stretch it comes nearest at 0.99 eV, where ε is −7.2 + 10i along a, 12 + 18i along b and 9.7 + 18i along c."]}, "run_times": {"this_property": ["r²SCAN single point with independent-particle optics (9 atoms, 360 k-points, 180-point k-mesh for the optics, 150 bands, k·p interpolation between the k-points): 1.9 min on 4 vCPUs (AMD EPYC)."]}}